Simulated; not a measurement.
{"formula": "Ti2AuZn", "space_group": "Pmmm", "property": "orbital make-up of the electronic states", "method": {"name": "r²SCAN, with Löwdin's projections of the states", "program": "our DFT code", "known_error": "In our tests on 61 crystals, our DFT code and VASP agreed within 0.05 eV on a centre and 1 point on a share nine times in ten, but another choice of orbitals often changes a share by 10 to 60% of itself, and typically moves a centre by 0.1 eV, or by 0.3 for an early metal's d and 0.7 for a metal's p."}, "notes": ["Our DFT code projects the states on free atoms' orbitals, made orthogonal by Löwdin's method, and our own script averages over energy, so counts and shares are approximate.", "A shell's centre is the mean energy of the middle 80% of its filled states, over all its element's atoms, and its marks are the means around their 10% and 90% points. Its count includes its share of the bonds, so a formally empty shell has one too.", "In our tests against measurement (in arXiv:1505.05245 and arXiv:2007.11150), r²SCAN put the d states of Zn and Cd 1.6 to 3.2 eV too high.", "Energies are from the Fermi level, and states are counted down to −12 eV, or −17 for Ti 3d and Zn 3d. A shell may have gaps between its marks, so its centre is a mean and needn't be a level. Weight in a distant band can pull a mark far out, and the centre too.", "Densities of states are of both spins, and are converged to about 5%, except beside narrow peaks and in dips. Those at the Fermi level are averaged over about 0.1 eV, so beside a steep edge they take in its tail.", "The rest of the states lies in shells that aren't named, such as most elements' outer s, or in no orbital, as between the atoms. Most metals' empty p shells aren't projected on, so their neighbours' counts and shares take in part of that weight.", "These states are calculated without spin–orbit coupling, which would split Au 5d.", "The remaining notes are on the crystal's structure and ground state.", "r²SCAN can give a metal moments that are too large, or that the real one lacks, and can choose the wrong order."], "caution": "The crystal's structure or ground state is in some doubt; see the notes after the results.", "structure": {"cell": {"a": 2.887, "b": 3.923, "c": 5.702}, "sites": [["Ti", "2q", 0, 0, 0.2577], ["Au", "1f", 0.5, 0.5, 0], ["Zn", "1h", 0.5, 0.5, 0.5]], "relaxed_in": "r²SCAN", "starting_structure": "a calculated one from the Alexandria database"}, "values": {"filled_shells": {"Ti 3d": {"electrons_per_atom": 3.0, "centre_eV": -1.55, "lower_mark_eV": -5.1, "upper_mark_eV": -0.3}, "Au 5d": {"electrons_per_atom": 9.6, "centre_eV": -5.31, "lower_mark_eV": -6.4, "upper_mark_eV": -3.8}, "Zn 3d": {"electrons_per_atom": 9.9, "centre_eV": -7.26, "lower_mark_eV": -7.5, "upper_mark_eV": -6.9}}, "states_at_the_fermi_level_per_eV_per_atom": 0.64, "mean_states_per_eV_per_atom_in_ranges_from_the_fermi_level": {"−1.5 to 0 eV": 0.86, "−0.3 to 0 eV": 0.68, "0 to 0.3 eV": 0.66, "0 to 1.5 eV": 0.8}, "shares_at_the_fermi_level_percent": {"Ti 3d": 75, "Au 5d": 5, "Zn 3d": 1, "the rest": 19}, "states_at_the_fermi_level_per_eV_per_atom_of_its_element": {"Ti 3d": 0.96, "Au 5d": 0.13, "Zn 3d": 0.018}}, "ground_state": {"method": "r²SCAN", "program": "our DFT code", "energy_above_hull_meV_per_atom": 27, "magnetic_order": "antiferromagnetic"}, "notes_on_the_results": {"notes": ["Within 1.5 eV of the Fermi level the density of states, per eV and atom and averaged over about 0.1 eV, is highest (1.15) at the upper end of that range. Within 1.5 eV of the Fermi level it is lowest (0.59) at +0.40 eV.", "The remaining notes are on the crystal's structure and ground state.", "The crystal's relaxation began in space group P4/mmm with 4 atoms in the primitive cell, and didn't keep that symmetry.", "The pattern of the opposed spins is in doubt, since the order that was lowest in rougher runs seems to lack a change of structure by which the ground state gained.", "Against the structure on which the magnetic orders were first compared, the lowest one's relaxation strains the crystal by up to 17.6%."]}, "run_times": {"this_property": ["Our DFT code, r²SCAN single point with density of states (8 atoms, 360 k-points, 2,484-point k-mesh for the density of states, spin-polarised): 21 s on 16 vCPUs (AMD EPYC)."]}}